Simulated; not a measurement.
{"material": "amorphous SiO₂/largely crystalline HfO₂ with an oxide layer of 75% Tc and 25% B", "family": "dipole layers between amorphous silica and largely crystalline hafnia", "design": {"dopant": "B", "codopant": "Tc", "share": 75}, "added_cations_1e14_per_cm2": {"B": 1.81, "Tc": 5.44}, "method": "Learned potentials made this structure. NEP89 quenched the two films, and PET-MAD relaxed them, and then, with every mass set to 25 u, melted the middle of the stack at 5000 K, held it at 3200 K for 4.5 ps, cooled it to 1400 K in 9 ps and then to 100 K, and relaxed it. r²SCAN at 500 eV (PAW, Γ point, dipole correction) then relaxed it for up to 12 steps, towards 0.12 eV/Å. Atoms tagged 0 stayed where the potentials put them, and those tagged 2 moved as one body. The undoped stacks' and crystalline oxides' values were calculated beforehand in the DFT code, with the same PAW files. A threshold shift is the vacuum step of a blank, which is the same stack with a layer of HfO₂, less this stack's. In trials with Tc alone, no chain of bonds joined the silica to the hafnia in 8 of 11 cells. The shift of such a cell is that of two separate faces with the oxide between them, and not of a bonded gate stack.", "check_against_measurements": "This method missed its check: for six elements, differences between mean shifts were 0.32 V off, where 0.25 was allowed and predicting no change gives 0.44. That supports a large change's direction, and not its size. The other quantities are unchecked. No measured shift was compared for B. No measured shift was compared for Tc.", "limits": "There is no silicon channel, gate metal or fixed charge, and the layer was put at the interface by hand. The potentials have no explicit long-range electrostatics. PET-MAD's energies favour large dipoles more than r²SCAN's do, so it probably exaggerates differences between layers. The slab's free faces can set its gap. The melt's height is fixed by an assumed volume for each oxide, which the added thickness mostly repeats.", "note": "This is one small glass. Its step scatters from glass to glass by 0.6 to 1.2 V, depending on the layer, so only the mean of many is a prediction. A state's shares are as the DFT code divides it among the atoms, and another division would give other shares.", "zero_of_the_shifts": "The blank only adds HfO₂ to HfO₂, which should shift nothing, yet its vacuum step lies 0.26 ± 0.05 V from that of the stack with no layer, for an unknown cause. So the zero of these shifts is unsure by about that much, and those from the blank were mostly more negative than the measured ones.", "r2SCAN": {"vacuum_step_hafnia_less_silica_eV": -0.778, "slab_gap_eV": 1.231, "highest_filled_state_shares": {"O": 0.95, "Si": 0.0, "Hf": 0.04, "Tc": 0.0, "B": 0.0}, "lowest_empty_state_shares": {"O": 0.47, "Si": 0.0, "Hf": 0.03, "Tc": 0.49, "B": 0.0}, "threshold_shift_V": -0.229, "largest_force_left_eV_per_angstrom": 0.171, "dopants": {"B": {"effective_coordination_number": 2.99, "oxygen_bond_angstrom": 1.366, "share_of_its_oxygens_on_Si": 0.17, "share_of_its_oxygens_on_Hf": 0.83}, "Tc": {"effective_coordination_number": 3.91, "oxygen_bond_angstrom": 1.711, "share_of_its_oxygens_on_Si": 0.04, "share_of_its_oxygens_on_Hf": 0.42}}, "Si_O_Si_bridges": 47, "oxygens_on_one_Si": 2, "O_O_bonds": 0}, "structure_from_the_learned_potentials": {"cell_angstrom": [10.5, 10.5, 32.0], "elements": "O Si O Si O O O O O O Si O Si O O O O Si O Si O O O Si O O Si O O O O Si Si Si O O Si O Si O O O O O O O Si Si Si O Si O Si Si O Si O O O O Si O Si Si O O O O O O Si O O Hf O O Hf Hf Hf Hf O Hf O O Hf O Hf Hf Hf Hf O Hf O O O Hf O O Hf Hf O O O O O O O O O O O Hf Hf O O O O O Hf O Hf Hf O Hf Hf O O O Hf O O O O O O O Hf O O O O O O O O O O Tc O O B Tc O O O O O O O B O Tc Tc Tc O O O O O O Tc O O O O O", "tags": "01110011101001001010010001100110000011100011000111010000011110111111101121121222211212222111122112211222212212121121222121121112222112111112121111111111111111111111111111111111", "positions_angstrom": [[3.092, 1.121, 7.813], [0.442, 8.504, 11.796], [5.454, 5.867, 9.834], [5.895, 8.968, 11.044], [2.183, 6.984, 6.021], [3.866, 6.94, 8.062], [1.768, 2.205, 9.823], [10.332, 8.055, 10.348], [2.996, 0.755, 11.655], [9.058, 6.115, 8.731], [2.901, 9.812, 10.906], [5.565, 9.463, 7.654], [1.804, 0.98, 8.778], [10.363, 5.553, 10.668], [3.583, 2.873, 5.998], [0.832, 9.074, 6.66], [9.506, 1.17, 10.134], [8.568, 6.41, 7.22], [2.014, 10.08, 9.571], [7.041, 9.083, 8.216], [3.903, 4.361, 8.296], [0.136, 7.415, 12.957], [1.005, 6.893, 8.333], [4.42, 4.039, 6.781], [9.868, 6.897, 6.331], [5.923, 7.568, 11.826], [6.968, 1.161, 11.88], [9.535, 0.22, 5.652], [8.294, 2.97, 8.281], [0.618, 1.899, 12.139], [4.378, 9.27, 10.572], [8.001, 0.454, 6.184], [0.483, 0.132, 6.386], [3.167, 1.306, 6.207], [6.786, 10.088, 5.447], [8.024, 4.979, 6.598], [3.165, 4.974, 11.869], [7.533, 5.569, 11.531], [9.052, 4.928, 11.473], [7.524, 7.674, 7.462], [7.779, 2.079, 6.006], [0.487, 0.898, 7.833], [6.942, 8.903, 9.798], [9.761, 4.922, 12.931], [7.997, 10.326, 7.714], [5.934, 3.531, 6.988], [3.774, 6.914, 6.418], [8.404, 2.34, 9.774], [2.077, 2.081, 11.421], [2.059, 8.709, 11.742], [7.532, 3.424, 6.93], [4.756, 5.238, 12.229], [3.947, 5.738, 9.169], [5.308, 9.598, 6.057], [4.627, 8.132, 5.706], [0.841, 7.464, 6.809], [4.285, 0.281, 5.64], [6.994, 1.708, 10.335], [6.42, 10.157, 11.992], [10.244, 9.925, 12.105], [9.861, 0.946, 11.729], [4.343, 5.45, 5.953], [10.376, 6.671, 9.503], [5.96, 6.008, 11.382], [8.823, 3.502, 10.801], [2.026, 5.603, 12.802], [2.903, 3.374, 11.882], [2.902, 5.643, 10.386], [8.468, 1.263, 12.52], [1.712, 0.873, 5.575], [0.524, 5.876, 13.362], [5.753, 9.286, 19.699], [3.741, 3.182, 24.547], [2.175, 3.387, 18.081], [0.726, 9.858, 16.063], [8.942, 8.429, 26.501], [1.331, 8.569, 20.708], [10.239, 3.177, 26.129], [2.327, 8.43, 25.028], [4.991, 3.178, 26.131], [6.462, 10.178, 24.739], [0.437, 8.528, 17.696], [5.248, 6.908, 20.657], [8.991, 6.677, 24.544], [6.738, 8.478, 21.203], [8.941, 1.431, 26.501], [10.238, 6.677, 26.129], [10.24, 10.177, 26.13], [7.576, 1.428, 25.026], [4.15, 8.248, 19.26], [4.79, 8.559, 17.332], [5.572, 2.878, 22.708], [2.068, 3.94, 19.93], [8.991, 10.177, 24.544], [3.693, 8.431, 26.505], [9.071, 6.609, 22.459], [2.244, 0.9, 14.298], [3.692, 4.934, 26.505], [2.326, 4.931, 25.03], [3.903, 6.797, 22.431], [4.599, 10.146, 14.958], [0.883, 4.928, 26.552], [3.692, 1.431, 26.504], [8.942, 4.93, 26.502], [1.214, 6.68, 24.74], [4.264, 3.492, 17.836], [8.992, 3.178, 24.543], [6.135, 8.427, 26.549], [2.683, 6.856, 20.69], [6.464, 3.177, 24.74], [10.176, 4.721, 22.172], [4.99, 10.177, 26.13], [6.431, 5.247, 21.068], [7.918, 8.255, 22.897], [6.134, 1.428, 26.552], [6.395, 5.168, 18.878], [1.213, 3.178, 24.742], [1.213, 10.18, 24.741], [7.577, 4.928, 25.026], [10.219, 5.279, 19.31], [2.326, 1.429, 25.03], [1.372, 5.302, 21.244], [2.171, 8.579, 18.581], [7.576, 8.428, 25.026], [3.748, 10.106, 22.433], [2.472, 5.216, 22.833], [2.197, 1.061, 22.825], [3.741, 10.179, 24.546], [4.99, 6.677, 26.13], [6.462, 6.678, 24.739], [3.742, 6.681, 24.545], [7.72, 4.876, 22.781], [7.413, 1.92, 22.885], [0.884, 8.428, 26.553], [7.859, 6.742, 20.826], [0.147, 2.767, 18.229], [9.039, 3.037, 22.427], [6.06, 3.344, 20.894], [2.282, 1.596, 17.031], [0.884, 1.427, 26.553], [5.095, 5.082, 22.554], [6.134, 4.927, 26.551], [2.543, 8.38, 22.905], [3.925, 6.224, 18.291], [10.497, 1.811, 22.31], [7.916, 1.2, 18.39], [3.246, 9.529, 20.584], [4.749, 8.559, 15.536], [0.712, 10.23, 21.526], [10.419, 0.243, 18.709], [0.965, 0.849, 22.233], [8.756, 10.314, 18.846], [0.332, 7.111, 21.751], [5.59, 5.459, 16.249], [8.644, 3.279, 20.298], [6.155, 7.888, 14.902], [6.739, 1.787, 15.547], [0.638, 5.558, 14.919], [1.696, 4.773, 16.865], [0.95, 5.732, 16.212], [4.828, 1.199, 22.289], [5.074, 5.059, 17.771], [6.028, 2.82, 14.428], [9.413, 3.854, 18.82], [5.169, 8.577, 22.529], [0.026, 1.99, 15.362], [0.461, 6.791, 16.883], [3.398, 7.651, 15.05], [8.607, 9.133, 17.588], [6.965, 4.206, 14.335], [1.311, 0.968, 15.679], [8.222, 9.87, 20.46], [10.262, 8.27, 19.487], [5.959, 2.093, 12.737], [8.388, 4.176, 17.543], [4.46, 3.202, 14.925]]}, "structure_after_r2SCAN": {"cell_angstrom": [10.5, 10.5, 32.0], "elements": "O Si O Si O O O O O O Si O Si O O O O Si O Si O O O Si O O Si O O O O Si Si Si O O Si O Si O O O O O O O Si Si Si O Si O Si Si O Si O O O O Si O Si Si O O O O O O Si O O Hf O O Hf Hf Hf Hf O Hf O O Hf O Hf Hf Hf Hf O Hf O O O Hf O O Hf Hf O O O O O O O O O O O Hf Hf O O O O O Hf O Hf Hf O Hf Hf O O O Hf O O O O O O O Hf O O O O O O O O O O Tc O O B Tc O O O O O O O B O Tc Tc Tc O O O O O O Tc O O O O O", "tags": "01110011101001001010010001100110000011100011000111010000011110111111101121121222211212222111122112211222212212121121222121121112222112111112121111111111111111111111111111111111", "positions_angstrom": [[3.092, 1.121, 7.813], [0.426, 8.574, 11.74], [5.443, 5.887, 9.856], [5.904, 9.045, 11.063], [2.183, 6.984, 6.021], [3.866, 6.94, 8.062], [1.766, 2.209, 9.82], [10.321, 8.122, 10.29], [2.929, 0.79, 11.718], [9.058, 6.115, 8.731], [2.895, 9.859, 10.934], [5.565, 9.463, 7.654], [1.804, 0.98, 8.778], [10.35, 5.641, 10.713], [3.583, 2.873, 5.998], [0.832, 9.074, 6.66], [9.445, 1.228, 10.136], [8.568, 6.41, 7.22], [2.029, 10.098, 9.584], [7.041, 9.083, 8.216], [3.903, 4.361, 8.296], [0.09, 7.509, 12.9], [1.005, 6.893, 8.333], [4.42, 4.039, 6.781], [9.868, 6.897, 6.331], [5.937, 7.631, 11.825], [6.947, 1.27, 11.963], [9.535, 0.22, 5.652], [8.294, 2.97, 8.281], [0.573, 1.979, 12.118], [4.382, 9.347, 10.608], [8.001, 0.454, 6.184], [0.483, 0.132, 6.386], [3.167, 1.306, 6.207], [6.786, 10.088, 5.447], [8.024, 4.979, 6.598], [3.128, 5.037, 11.888], [7.514, 5.607, 11.573], [9.054, 5.003, 11.531], [7.524, 7.674, 7.462], [7.779, 2.079, 6.006], [0.487, 0.898, 7.833], [6.937, 8.95, 9.804], [9.77, 5.012, 12.996], [7.997, 10.326, 7.714], [5.934, 3.531, 6.988], [3.774, 6.914, 6.418], [8.375, 2.428, 9.81], [2.045, 2.134, 11.428], [2.05, 8.732, 11.73], [7.532, 3.424, 6.93], [4.72, 5.318, 12.251], [3.947, 5.738, 9.169], [5.308, 9.598, 6.057], [4.627, 8.132, 5.706], [0.841, 7.464, 6.809], [4.285, 0.281, 5.64], [6.955, 1.871, 10.432], [6.405, 10.256, 12.001], [10.244, 9.996, 12.052], [9.83, 1.01, 11.718], [4.343, 5.45, 5.953], [10.365, 6.705, 9.501], [5.945, 6.065, 11.404], [8.857, 3.59, 10.814], [2.004, 5.664, 12.86], [2.87, 3.436, 11.868], [2.89, 5.679, 10.386], [8.467, 1.328, 12.557], [1.712, 0.873, 5.575], [0.504, 6.02, 13.409], [5.582, 10.331, 19.738], [3.616, 4.3, 24.624], [2.159, 4.374, 18.337], [0.784, 10.834, 16.14], [8.817, 9.546, 26.579], [1.135, 9.666, 20.669], [10.114, 4.295, 26.207], [2.202, 9.548, 25.106], [4.866, 4.296, 26.208], [6.337, 11.296, 24.817], [0.341, 9.337, 17.578], [5.123, 7.96, 20.706], [8.866, 7.795, 24.621], [6.614, 9.549, 21.222], [8.816, 2.548, 26.579], [10.113, 7.795, 26.207], [10.115, 11.295, 26.208], [7.45, 2.546, 25.103], [3.984, 9.292, 19.332], [4.532, 9.769, 17.369], [5.395, 3.98, 22.811], [2.068, 5.054, 20.123], [8.866, 11.294, 24.622], [3.568, 9.549, 26.582], [8.93, 7.716, 22.53], [1.91, 2.298, 14.483], [3.567, 6.052, 26.583], [2.201, 6.049, 25.107], [3.798, 7.921, 22.518], [4.142, 11.163, 14.937], [0.758, 6.046, 26.629], [3.567, 2.549, 26.581], [8.817, 6.047, 26.58], [1.088, 7.798, 24.818], [4.216, 4.523, 17.992], [8.867, 4.296, 24.62], [6.01, 9.545, 26.627], [2.562, 7.977, 20.746], [6.339, 4.295, 24.818], [10.07, 5.829, 22.271], [4.865, 11.295, 26.208], [6.301, 6.314, 21.153], [7.772, 9.356, 22.938], [6.009, 2.545, 26.63], [6.361, 6.187, 18.925], [1.088, 4.296, 24.82], [1.088, 11.298, 24.819], [7.452, 6.046, 25.103], [10.19, 6.41, 19.446], [2.2, 2.547, 25.107], [1.263, 6.429, 21.351], [2.016, 9.487, 18.556], [7.45, 9.546, 25.104], [3.55, 11.2, 22.478], [2.354, 6.35, 22.927], [2.012, 2.163, 22.889], [3.616, 11.297, 24.623], [4.864, 7.795, 26.207], [6.337, 7.795, 24.816], [3.617, 7.799, 24.623], [7.602, 5.994, 22.864], [7.266, 3.07, 22.949], [0.759, 9.546, 26.631], [7.742, 7.814, 20.882], [0.09, 3.847, 18.646], [8.916, 4.16, 22.533], [5.787, 4.449, 20.97], [2.165, 2.577, 17.28], [0.759, 2.545, 26.631], [5.003, 6.219, 22.679], [6.009, 6.045, 26.629], [2.43, 9.473, 22.992], [3.994, 7.313, 18.145], [10.316, 2.88, 22.295], [8.08, 2.372, 18.549], [3.044, 10.62, 20.592], [4.24, 9.612, 15.624], [0.554, 11.238, 21.668], [10.509, 1.374, 19.056], [0.786, 1.91, 22.301], [8.869, 11.421, 18.895], [0.172, 8.233, 21.755], [5.67, 6.188, 16.237], [8.387, 4.6, 20.417], [5.486, 8.747, 14.896], [6.619, 2.202, 15.771], [0.604, 5.956, 15.008], [1.607, 5.709, 17.107], [0.821, 6.465, 16.246], [4.641, 2.302, 22.409], [5.085, 6.041, 17.785], [5.983, 3.112, 14.513], [9.342, 5.0, 18.989], [5.017, 9.703, 22.535], [-0.286, 2.911, 15.924], [0.252, 7.604, 16.698], [2.77, 8.783, 15.399], [8.823, 10.429, 17.45], [6.978, 4.444, 14.309], [1.139, 2.037, 15.933], [8.122, 10.849, 20.385], [10.107, 9.325, 19.373], [5.984, 2.185, 12.905], [8.464, 5.313, 17.604], [4.446, 3.657, 14.935]]}, "run_times": ["melt and quench of 2 cells with the learned potential PET-MAD, 64 runs (176 atoms): 3,810 to 7,221 s each on 4 vCPUs (AMD EPYC).", "r²SCAN relaxation, 127 runs (176 atoms): 197 to 989 s each on 16 vCPUs (AMD EPYC, Intel Xeon).", "HSE06 single point, 3 runs (176 atoms): 1,290 to 1,454 s each on 16 vCPUs (AMD EPYC, Intel Xeon)."]}